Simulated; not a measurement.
{"formula": "Zr(O2)(SO4)", "space_group": "Pnma", "property": "relaxed structure and formation energy", "method": {"name": "r²SCAN", "program": "dft", "known_error": "On oxides and halides in our tests, it missed measured formation enthalpies by 0.07 eV per atom and volumes by 1% on average. Its competing phases and elements may have used any of our builds. Put on one zero, their energies agreed within 0.13 meV per atom in nine of ten, but about one magnetic run in fifty ended in another state."}, "notes": ["A learned potential took the relaxation's first steps, and DFT finished it. No distortion of lower symmetry was looked for, except any that an order of spins or orbitals brings, so the crystal may be unstable against one.", "The hull is built from a list of measured and predicted phases of these elements, in the same method. Most of those were relaxed by a learned potential and then loosely by DFT, which in a few left the potential's cell as it was.", "In our tests the cohesive energies of 22 transition metals missed by 0.4 eV per atom on average, and a compound carries its elements' errors in proportion.", "A label such as O1 counts that element's sites, in the structure's order.", "Our list of phases has no other structure of this formula, so none was compared.", "The gap in r²SCAN is typically 20 to 30% too narrow, by our tests."], "values": {"formation_energy_eV_per_atom": -2.02, "energy_above_hull_meV_per_atom": 91, "cohesive_energy_eV_per_atom": 5.23, "band_gap_eV": 2.84, "gap_is_direct": true, "least_direct_gap_eV": 2.84, "density_g_per_cm3": 3.28, "volume_Å3_per_atom": 13.89, "magnetic_order": "none", "dimensions_of_bonding": 3, "is_polar": false, "nearest_neighbours_Å": {"S–O": 1.46, "O–O": 1.5, "Zr–O": 2.12}, "neighbours": {"Zr": "8 O at 2.12 to 2.17 Å", "S": "4 O (1 at 1.46 and 3 at 1.47 Å)", "O1": "1 S at 1.46 Å and 1 Zr at 2.16 Å (S–O–Zr 159°)", "O2": "1 S at 1.47 Å and 1 Zr at 2.16 Å (S–O–Zr 159°)", "O3": "1 O at 1.50 Å and 2 Zr at 2.12 and 2.13 Å", "O4": "1 S at 1.47 Å and 1 Zr at 2.17 Å (S–O–Zr 155°)"}, "shortest_distances_of_other_pairs_Å": {"Zr–Zr": 3.98}, "lowest_mixture_of_other_formulas": [{"formula": "Zr(SO4)2", "space_group": "Pnma", "share_of_atoms": 0.688, "formation_energy_eV_per_atom": -2.044, "structure_is_from": "the Materials Project"}, {"formula": "ZrO2", "space_group": "P2_1/c", "share_of_atoms": 0.188, "formation_energy_eV_per_atom": -3.742, "structure_is_from": "the Materials Project"}, {"formula": "O2", "space_group": "C2/m", "share_of_atoms": 0.125, "formation_energy_eV_per_atom": -0.028, "structure_is_from": "the Materials Project"}], "energy_above_that_mixture_meV_per_atom": 91}, "structure": {"cell": {"a": 11.405, "b": 5.681, "c": 6.858}, "sites": [["Zr", "4c", 0.0705, 0.25, 0.1661], ["S", "4c", 0.3557, 0.25, 0.9544], ["O", "4c", 0.2525, 0.25, 0.0811], ["O", "4c", 0.4622, 0.25, 0.0749], ["O", "8d", 0.053, 0.0005, 0.9356], ["O", "8d", 0.1469, 0.5387, 0.331]], "relaxed_in": "r²SCAN", "before_relaxation": {"source": "a calculated one from the Alexandria database", "space_group": "Pnma", "cell": {"a": 11.555, "b": 5.725, "c": 6.944}, "sites": [["Zr", "4c", 0.0704, 0.25, 0.1674], ["S", "4c", 0.355, 0.25, 0.9561], ["O", "4c", 0.2517, 0.25, 0.0801], ["O", "4c", 0.46, 0.25, 0.0776], ["O", "8d", 0.0532, 0.0004, 0.9359], ["O", "8d", 0.1468, 0.5388, 0.3333]]}}, "notes_on_the_results": {"notes": ["Through its 8 O, Zr shares edges with 2 Zr, and corners with 4 S. Through its 4 O, S shares corners with 4 Zr.", "The formation energy is relative to ω-Zr (lower in r²SCAN than its usual form), orthorhombic S₈ and O₂ molecules.", "The relaxed crystal is itself among the listed phases, one from the Materials Project, and the Materials Project or the COD lists a sample in its space group.", "No moments survive from a start with parallel spins.", "The band gap is direct, at the zone-boundary point k = (0, 0, 0.5). The valence bands are as high at the zone-boundary point k = (0.5, 0, 0.5), to within 0.01 eV. Here k is in the reciprocal axes of the conventional cell."]}, "run_times": {"relaxation_and_ground_state": ["The learned potential PET-MAD, first guess at the structure, which DFT may not use (32 atoms): 13 s on 4 vCPUs (Intel Xeon).", "r²SCAN single point (32 atoms, 24 k-points, spin-polarised): 26 s on 4 vCPUs (AMD EPYC).", "r²SCAN single point (32 atoms, 100 k-points): 10 s on 16 vCPUs (AMD EPYC).", "r²SCAN relaxation (32 atoms, 24 k-points, 5 steps): 14 s on 16 vCPUs (AMD EPYC).", "r²SCAN single point with band energies, 2 runs (32 atoms, 24 k-points): 11 s (bands at 19 k-points) and 15 s (bands at 60 k-points) on 16 vCPUs (AMD EPYC).", "Together these used 16 vCPU-minutes."]}}